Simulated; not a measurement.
{"fragment": "CH2", "formula": "CH2", "covered_by": "acac*, 3 in the cell, or 1.9 a nm²", "abbreviations": {"acac": "acetylacetonate, C5H7O2"}, "face": "Rh(111)", "about": "Part of a network of reactions for the thermal atomic layer deposition of Rh on itself. The slab was cut from the crystal at rev-vdW-DF2's lattice (a = 3.811 Å), and is 6.6 Å thick, with its lowest 50% of atoms held. In rev-vdW-DF2's tests of this slab with Cl, CO and an adatom, a finer k-mesh than the energies' moved an energy of adsorption by up to 0.01 eV (0.6%), a wider cell (where the site was the same) by 0.04 eV (2.1%), and more held layers by 0.06 eV (3.0%), where the percentages are of those energies' mean size. The clean slab has no moment in rev-vdW-DF2, but r²SCAN+rVV10 has a magnetic state that is 3 meV an atom lower, which isn't used.", "method": "Plane-wave PAW DFT in our DFT code. rev-vdW-DF2 made the structures and vibrations, from starts that learned potentials proposed, and r²SCAN+rVV10, optB88-vdW and RPBE are single points on those structures. optB88-vdW is close kin to rev-vdW-DF2, so their agreement shows little. RPBE has no dispersion, so it binds large fragments too weakly, to the slab and to each other. A star marks what is adsorbed. Energies are electronic, with no zero-point energy unless they say so. PET-MAD ran with D3 dispersion. The slab is Rh100, with its lowest 50 atoms held, in a cell of 1.57 nm² by 25 Å, with a dipole correction. Its k-mesh is 2×2 shifted for structures and 3×3 for energies, which are extrapolated from a Gaussian smearing of 0.2 eV. Each energy had a search for lower electronic states. rev-vdW-DF2's also tested for a magnet, and the other methods have spin only where it found one. In a bond or a structure the slab's atoms are marked (s) and the layer's (l), and z is from the slab's highest atom under the layer alone. Atoms count as bonded within 1.22 times the sum of their covalent radii plus 0.1 Å, and hollows of different stacking aren't told apart. Wavenumbers are with the slab held still, so by the reduced mass the stretch of a bond to one of its atoms is too low, by up to about half where that atom is much the lighter. The layer is held still too, so the stretch of a heavy atom's bond to one of its light atoms can be several times too low. The layer's copies are spectators, and whatever the equation names is added to them. Every structure has that same count, which stay whole on the slab but are arranged anew, and its energy is taken against the layer alone, as its own search arranged it, which needn't be the lowest way. What is added can squeeze the spectators into the rest of a small cell, which can cost more than on a wide face at this coverage. Only a metal atom that is added, bare or in a complex, may bond to spectators, and not if one of its ligands is their like. Any other bond to one counts as another species, and so as another step. Whether such a layer would form, or last at a process's temperature, isn't tested here.", "the_layer_alone_in_rev-vdW-DF2": {"copies_by_their_bonds": {"C to 1 Rh (×3); O to 1 Rh; O to 2 Rh": 3}}, "known_errors": ["Against 9 binding energies of H, O and small molecules on Ru, Rh and Ir, derived from measurements, the mean absolute error was 0.33 eV (29% of the mean size) in rev-vdW-DF2, 0.49 (43%) in r²SCAN+rVV10, 0.33 (29%) in optB88-vdW and 0.29 (25%) in RPBE. In rev-vdW-DF2, all of them were too strong. RPBE's error is mostly that of NH₃ and two alkanes, which it binds too weakly or not at all. In rev-vdW-DF2, 7 differences between them of over 0.2 eV (0.61 on average) were 25% off, and 100% had the right sign. So rev-vdW-DF2 missed our pass mark (0.2 eV and 25%, with differences under 50% off and 85% right in sign). Trends between faces are barely tested. No measured case had a halogen, a precursor or a large ligand, or was on Mo or a compound.", "That check is of clean faces. Among spectators only two values were checked, water's binding among O on Ru and CO's barrier to burning among O on Rh (with 0.44 of a layer, against the measured 0.5), and the mean absolute error was 0.18 eV (20% of the mean size) in rev-vdW-DF2, 0.33 (37%) in r²SCAN+rVV10, 0.18 (21%) in optB88-vdW and 0.27 (30%) in RPBE. These are too few for a pass.", "A lower arrangement may exist. A fragment that is no step's reactant has seldom had such a start.", "Of 161 random states and tops on covered faces, a search twice as long from another seed found one lower by over 0.1 eV for 29 (18%), by 1.12 eV at most, and only a higher one for 25. It found one for 1 of the 2 that had none.", "In 14 random cases with no spin in the narrower cells, VASP's r²SCAN+rVV10 gave the saddles' heights over their two ends within 0.008 eV of this program's on average (1.0% of their mean size), and 0.04 eV at worst."], "search": "The learned potential PET-MAD relaxed 73 starts, and then 32 changes to the lowest. Some were set aside, as a spectator broke up (15 starts); it bonded to a spectator (2 starts). Another learned potential relaxed the lowest again. DFT relaxed 4 of the proposed structures.", "reaction": "CH4(g) → CH2* + H2(g)", "its_energy_eV": {"covered": {"rev-vdW-DF2": 0.79, "r²SCAN+rVV10": 0.74, "optB88-vdW": 0.86, "RPBE": 1.55, "range": "0.81 eV, 82% of their mean size (0.12 eV without RPBE)", "signs": "agree"}, "clean": {"rev-vdW-DF2": 0.66, "r²SCAN+rVV10": 0.62, "optB88-vdW": 0.75, "RPBE": 1.19}}, "rise_from_the_clean_face_eV": {"rev-vdW-DF2": 0.12, "r²SCAN+rVV10": 0.13, "optB88-vdW": 0.11, "RPBE": 0.36, "range": "0.25 eV, 139% of their mean size (0.02 eV without RPBE)", "signs": "agree"}, "in_rev-vdW-DF2": {"bonded": "C to 3 Rh; H to 1 Rh", "bonded_on_the_clean_face": "C to 3 Rh; H to 1 Rh", "bonds_to_the_slab_Å": {"C1–Rh(s)": [2.01, 2.02, 2.23], "H2–Rh(s)": [1.89]}, "own_bonds_Å": {"C1–H2": 1.17, "C1–H3": 1.1}, "bader_charge_e": -0.27, "bader_charges_e": {"C1": -0.36, "H2": -0.01, "H3": 0.1}, "work_function_eV": {"the_layer_alone": 4.37, "with_it": 4.31}, "wavenumbers_cm-1": "218 362 448 512 586 719 1401 2257 2939", "to_the_nearest_spectators_Å": ["H2–H(l) 2.23", "H3–H(l) 2.56", "H3–O(l) 2.65"], "structure_Å": "C1 0.00 0.00 1.27; H2 0.02 -1.11 1.65; H3 0.03 0.60 2.19; Rh(s) -0.01 -1.74 -0.13; Rh(s) -1.36 0.60 -0.10; Rh(s) 1.34 0.60 -0.11; H(l) -1.23 -2.43 2.95; H(l) -2.46 1.03 2.64; O(l) 0.09 3.23 1.91"}, "notes": ["Some of the clean face's values are from a cell of another width."], "run_times": ["a search for a fragment's layers with the learned potential PET-MAD (226 atoms): 5,466 s on 16 vCPUs (AMD EPYC).", "anneals by molecular dynamics, and relaxations with a learned potential, and not DFT (142 atoms): 129 s on one shared H100.", "relaxations with a learned potential, and not DFT, 2 runs (142 to 145 atoms): 2 to 3 s each on one shared H100.", "rev-vdW-DF2 relaxation of a slab in our DFT code, 8 runs (142 to 145 atoms): 173 to 517 s each on 16 vCPUs (AMD EPYC, Intel Xeon).", "a run of our DFT code that needed more memory (142 atoms): 953 s on 16 vCPUs (AMD EPYC).", "rev-vdW-DF2 single point on a slab in our DFT code, with a search for lower electronic states (142 atoms): 484 s on 32 vCPUs (AMD EPYC).", "a search for a fragment's poses with the learned potential PET-MAD (103 atoms): 227 s on 16 vCPUs (Intel Xeon).", "a search for a fragment's poses among spectators with the learned potential PET-MAD (145 atoms): 874 s on 16 vCPUs (Intel Xeon).", "rev-vdW-DF2 single point on a slab in our DFT code, with a search for lower electronic states, 3 runs (142 to 145 atoms): 87 to 1,006 s each on 16 vCPUs (AMD EPYC).", "r²SCAN+rVV10 single point on a slab in our DFT code, with a search for lower electronic states, 2 runs (142 to 145 atoms): 392 to 516 s each on 16 vCPUs (AMD EPYC).", "optB88-vdW single point on a slab in our DFT code, with a search for lower electronic states, 2 runs (142 to 145 atoms): 124 to 153 s each on 16 vCPUs (AMD EPYC).", "RPBE single point on a slab in our DFT code, with a search for lower electronic states, 2 runs (142 to 145 atoms): 91 to 143 s each on 16 vCPUs (AMD EPYC).", "rev-vdW-DF2 force constants of an adsorbate by finite differences in our DFT code (145 atoms): 579 s on 16 vCPUs (AMD EPYC)."]}